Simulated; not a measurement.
{"formula": "Cs2HfF6", "space_group": "P-3m1", "property": "elastic stiffness", "method": {"name": "r²SCAN, from the stresses under strains of about 1% with the atoms relaxed, at 0 K", "program": "dft", "known_error": "In our tests of r²SCAN on semiconductors and insulators without moments, the bulk modulus was typically 6% from the measured one (167 crystals), and the shear modulus 4%, mostly too high (57)."}, "notes": ["The constants are the independent ones, in Voigt's notation, with x along a and y in the plane of a and b.", "The first three moduli are a polycrystal's, as Hill's means of Reuss's and Voigt's bounds, and they give the sound speeds and the Debye temperature. The hydrostatic bulk modulus is a single crystal's, in the limit of zero pressure. The minimum conductivity is Cahill's estimate of what vibrations alone would carry in the same solid fully disordered, at high temperature, and isn't the crystal's.", "An elastically stable crystal can still have unstable vibrations.", "The values leave out spin–orbit coupling.", "The remaining notes are on the crystal's structure and ground state.", "The gap of a halide in r²SCAN is typically 25 to 35% too narrow, by our tests."], "caution": "The crystal's structure or ground state is in some doubt; see the notes after the results.", "values": {"bulk_modulus_GPa": 25.0, "shear_modulus_GPa": 12.3, "young_modulus_GPa": 31.7, "poisson_ratio": 0.29, "elastically_stable": true, "elastic_constants_GPa": {"C11": 44.5, "C12": 19.6, "C13": 16.9, "C33": 32.6, "C44": 14.1, "C14": -3.0}, "density_g_per_cm3": 5.28, "hydrostatic_bulk_modulus_GPa": 24.6, "bulk_modulus_bounds_GPa": [24.6, 25.4], "shear_modulus_bounds_GPa": [12.0, 12.7], "universal_anisotropy_index": 0.33, "bulk_over_shear_modulus": 2.03, "young_moduli_along_x_y_z_GPa": [31.3, 31.3, 23.7], "linear_compressibilities_along_x_y_z_per_TPa": [10.3, 10.3, 20.0], "longitudinal_sound_speed_km_per_s": 2.8, "transverse_sound_speed_km_per_s": 1.53, "mean_sound_speed_km_per_s": 1.7, "debye_temperature_K": 188, "minimum_lattice_thermal_conductivity_W_per_m_K": 0.45}, "structure": {"cell": {"a": 6.382, "c": 4.982}, "sites": [["Cs", "2d", "1/3", "2/3", 0.3033], ["Hf", "1a", 0, 0, 0], ["F", "6i", 0.1514, 0.8486, 0.7778]], "relaxed_in": "r²SCAN", "starting_structure": "a measured one from the Crystallography Open Database"}, "ground_state": {"method": "r²SCAN", "program": "dft", "energy_above_hull_meV_per_atom": 0, "magnetic_order": "none"}, "notes_on_the_results": {"notes": ["The remaining notes are on the crystal's structure and ground state.", "Learned potentials relaxed some other structures of this formula and put them higher, and DFT didn't calculate them, so one may still be lower."]}, "run_times": {"this_property": ["r²SCAN relaxation in a fixed cell for the elastic constants, 4 runs (9 atoms, 150 k-points): from 8 s (1 step) to 28 s (4 steps) on 4 vCPUs (Intel Xeon), summing to 82 s.", "r²SCAN relaxation in a fixed cell for the elastic constants (9 atoms, 150 k-points, 4 steps): 7 s on 16 vCPUs (AMD EPYC).", "Together these used 7.3 vCPU-minutes."]}}